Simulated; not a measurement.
{"formula": "RbSn2MoF8", "space_group": "P-1", "property": "orbital make-up of the electronic states", "method": {"name": "r²SCAN+U (U = 2.7 eV on Mo), with Löwdin's projections of the states", "program": "our DFT code", "known_error": "In our tests on eleven compounds of Cr to Ni, VASP's U, which acts on other orbitals than our DFT code's, gave the d states 1 to 9 points more of the valence edge, in one made the lowest empty state another band's, and moved the d states' centre up by up to 0.4 eV and the anion's p down by up to 0.6 in the five where those were compared, while another choice of orbitals often changes a share by 10 to 60% of itself."}, "notes": ["Our DFT code projects the states on free atoms' orbitals, made orthogonal by Löwdin's method, and our own script averages over energy, so counts and shares are approximate.", "A shell's centre is the mean energy of the middle 80% of its filled states, over all its element's atoms, and its marks are the means around their 10% and 90% points. Its count includes its share of the bonds, so a formally empty shell has one too.", "What a shell has below the lowest energy that is counted, as in the 2s bands of N, O and F, is left out, so its count can be short.", "Energies are from the valence-band top, and states are counted down to −12 eV, or −17 for Rb 4p and Sn 5s. A shell may have gaps between its marks, so its centre is a mean and needn't be a level. Weight in a distant band can pull a mark far out, and the centre too.", "The U lowers the filled states of the shell that it acts on and raises the empty ones, so these figures depend on its size.", "The shares of the highest filled and the lowest empty state are means over any states that are degenerate with them. Those within 0.3 eV can differ, since a flatter band nearby can outweigh that state.", "The rest of the states lies in shells that aren't named, such as most elements' outer s, or in no orbital, as between the atoms. Most metals' empty p shells aren't projected on, so their neighbours' counts and shares take in part of that weight.", "These states are calculated without spin–orbit coupling, which would split Rb 4p and Sn 5p.", "The remaining notes are on the crystal's structure and ground state.", "The gap in r²SCAN+U may be too narrow, but a U on Mo or W can also open a gap in a crystal that is really a metal.", "r²SCAN+U can choose the wrong magnetic order, or give one to a crystal that really has none."], "caution": "The crystal's structure or ground state is in some doubt; see the notes after the results.", "structure": {"cell": {"a": 5.045, "b": 5.921, "c": 7.916, "alpha": 97.29, "beta": 115.48, "gamma": 90.48}, "sites": [["Rb", "1a", 0, 0, 0], ["Sn", "2i", 0.4065, 0.4766, 0.7469], ["Mo", "1b", 0, 0, 0.5], ["F", "2i", 0.0309, 0.2676, 0.7139], ["F", "2i", -0.0065, 0.7276, 0.6359], ["F", "2i", 0.4435, 0.0763, 0.661], ["F", "2i", 0.368, 0.673, -0.0089]], "relaxed_in": "r²SCAN+U (U = 2.7 eV on Mo)", "starting_structure": "a calculated one from the Alexandria database"}, "values": {"filled_shells": {"Rb 4p": {"electrons_per_atom": 6.0, "centre_eV": -9.55, "lower_mark_eV": -9.6, "upper_mark_eV": -9.3}, "Sn 5s": {"electrons_per_atom": 1.7, "centre_eV": -3.67, "lower_mark_eV": -7.7, "upper_mark_eV": -0.8}, "Sn 5p": {"electrons_per_atom": 0.9, "centre_eV": -3.79, "lower_mark_eV": -6.0, "upper_mark_eV": -0.8}, "Mo 4d": {"electrons_per_atom": 3.8, "centre_eV": -2.57, "lower_mark_eV": -6.0, "upper_mark_eV": -0.1}, "F 2p": {"electrons_per_atom": 5.6, "centre_eV": -4.38, "lower_mark_eV": -6.1, "upper_mark_eV": -3.0}}, "shares_within_0.3_eV_of_the_valence_band_top_percent": {"Mo 4d": 56, "F 2p": 35, "Sn 5s": 5, "Sn 5p": 3, "the rest": 2}, "shares_within_0.3_eV_of_the_conduction_band_bottom_percent": {"Sn 5p": 55, "Mo 4d": 14, "F 2p": 7, "Sn 5s": 1, "the rest": 22}, "shares_of_the_highest_filled_state_percent": {"Mo 4d": 52, "F 2p": 36, "Sn 5s": 7, "Sn 5p": 3, "the rest": 2}, "shares_of_the_lowest_empty_state_percent": {"Sn 5p": 55, "Mo 4d": 15, "F 2p": 7, "the rest": 23}}, "ground_state": {"method": "r²SCAN+U", "program": "our DFT code", "energy_above_hull_meV_per_atom": 42, "magnetic_order": "antiferromagnetic", "kind_of_order_is_decided_in_this_method": false}, "notes_on_the_results": {"notes": ["The highest energy at which Rb 4p holds most of the states is −9.43 eV, and the next band begins 1.50 eV above that.", "The remaining notes are on the crystal's structure and ground state.", "The crystal's relaxation moved far from the starting structure.", "Started from a learned potential's guess instead, DFT relaxes the crystal into another form, with space group P-1 and 17.45 Å³ per atom, which is 4 meV per atom lower."]}, "run_times": {"this_property": ["Our DFT code, r²SCAN+U single point with density of states (24 atoms, 4×4×4 k-mesh, 8×8×8 k-mesh for the density of states, spin-polarised): 3.0 min on 16 vCPUs (Intel Xeon)."]}}